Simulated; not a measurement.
{"formula": "TlPb2YCl8", "space_group": "P2/m", "property": "effective masses", "method": {"name": "r²SCAN+rVV10 without spin–orbit coupling or phonons, as the bare bands' conductivity masses, averaged over each edge's carriers at 300 K", "program": "The DFT code and BoltzTraP2 26.3.1", "known_error": "Without spin–orbit coupling, masses in compounds of Tl, Pb, Bi, Po or At can be far off, and in our tests on two lead chalcogenides were about four times the measured ones or more."}, "notes": ["A carrier's mass is the harmonic mean over directions.", "The distance to the next band is the least at one k-point, among the states within 0.1 eV of the edge.", "Spin–orbit coupling on its heavy atoms can change the masses markedly.", "Coordinates of k are in the reciprocal axes of the conventional cell.", "The remaining notes are on the crystal's structure and ground state.", "The gap of a halide in r²SCAN+rVV10 is typically 25 to 35% too narrow, by our tests.", "With spin–orbit coupling a gap in r²SCAN+rVV10 is usually too narrow, so it needn't be nearer the real one than the gap without."], "values": {"electron_mass_mₑ": 0.9, "electron_masses_by_direction_mₑ": {"along b": 0.41, "at 3° from the normal to the ab plane": 1.4, "at 3° from a": 4.4}, "electron_density_of_states_mass_mₑ": 1.3, "effective_density_of_conduction_states_at_300_K_per_cm3": 3.6e+19, "conduction_bottom_at": "zone-boundary point k = (0.5, 0, 0)", "distance_to_the_next_conduction_band_eV": 0.39, "hole_mass_mₑ": 1.4, "hole_masses_by_direction_mₑ": {"along b": 0.66, "at 7° from [10−1]": 2.9, "at 8° from [101]": 3.6}, "hole_density_of_states_mass_mₑ": 2.7, "effective_density_of_valence_states_at_300_K_per_cm3": 1.1e+20, "valence_top_at": "near k = (0.16, 0.5, −0.15)", "distance_to_the_next_valence_band_eV": 0.37}, "structure": {"cell": {"a": 6.447, "b": 8.816, "c": 6.638, "beta": 90.46}, "sites": [["Tl", "1a", 0, 0, 0], ["Pb", "2l", 0.5, 0.2496, 0.5], ["Y", "1b", 0, 0.5, 0], ["Cl", "2m", 0.2577, 0, 0.6131], ["Cl", "2n", 0.2281, 0.5, 0.6667], ["Cl", "4o", 0.247, 0.2864, 0.1418]], "relaxed_in": "r²SCAN+rVV10", "starting_structure": "a calculated one from the Alexandria database"}, "ground_state": {"method": "r²SCAN+rVV10", "program": "dft", "energy_above_hull_meV_per_atom": 78, "magnetic_order": "none"}, "run_times": {"this_property": ["r²SCAN+rVV10 single point with band energies, 6 runs (12 atoms, 24 k-points): from 11 s (bands at 206 k-points) to 34 s (bands at 320 k-points) on 16 vCPUs (Intel Xeon), summing to 1.9 min.", "r²SCAN+rVV10 single point with band energies (12 atoms, 24 k-points, bands at 1 k-point): 12 s on 4 vCPUs (Intel Xeon).", "BoltzTraP2, band interpolation and Boltzmann transport (12 atoms, 4 bands, 742 irreducible k-points): 24 s on 4 vCPUs (AMD EPYC).", "Together these used 34 vCPU-minutes."]}}